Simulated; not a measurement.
{"formula": "Mn2Pd9Sb", "space_group": "P4/mmm", "property": "Bader charges", "method": {"name": "r²SCAN, with Bader's analysis of the density", "program": "our DFT code", "known_error": "In our tests on over 100 crystals, our DFT code's and VASP's mean charges of an element differed by 0.01 e in the median, and by about 0.3 e at most, in perchlorates, where our DFT code's match a calculation with all the electrons."}, "notes": ["Sites are numbered by element in the order of the structure's list, and are given only where an element's atoms differ by 0.05 e or more.", "A Bader charge is not an oxidation state: in a salt it's usually smaller, and in an alloy it also counts how the atoms share the space.", "Our own script averages the atoms' charges, and gives any maximum of the density on a bond between two like atoms of a non-metal or metalloid to those atoms.", "Electrons between the atoms, as in an electride, count as an atom's unless the density has a maximum there.", "The values leave out spin–orbit coupling.", "The remaining notes are on the crystal's structure and ground state.", "r²SCAN can give a metal moments that are too large, or that the real one lacks, and can choose the wrong order."], "structure": {"cell": {"a": 3.96, "c": 11.709}, "sites": [["Mn", "2g", 0, 0, 0.3388], ["Pd", "1c", 0.5, 0.5, 0], ["Pd", "2e", 0, 0.5, 0.5], ["Pd", "2h", 0.5, 0.5, 0.3355], ["Pd", "4i", 0, 0.5, 0.1717], ["Sb", "1a", 0, 0, 0]], "relaxed_in": "r²SCAN", "starting_structure": "a calculated one from the Alexandria database"}, "values": {"mean_charges_e": {"Mn": 0.96, "Pd": -0.29, "Sb": 0.69}, "charges_of_unlike_sites_e": {"Pd1": -0.23, "Pd2": -0.34, "Pd3": -0.31, "Pd4": -0.27}, "mean_basin_volumes_Å3": {"Mn": 11.0, "Pd": 16.1, "Sb": 16.7}}, "ground_state": {"method": "r²SCAN", "program": "our DFT code", "energy_above_hull_meV_per_atom": 13, "magnetic_order": "ferromagnetic"}, "run_times": {"this_property": ["Our DFT code, r²SCAN single point with Bader charges (12 atoms, 648 k-points, spin-polarised): 24 s on 16 vCPUs (AMD EPYC)."]}}